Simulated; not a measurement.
{"material": "amorphous PTaO₅ on 4H-SiC", "family": "amorphous insulators on GaN and silicon carbide", "design": {"channel": "4H-SiC", "host": "P", "guest": "Ta", "share": 0.5, "nitrogen": 0}, "what": "one cell of amorphous PTaO₅", "formula": "Ta15O75P15", "method": "Quenched from the melt with the learned potential PET-MAD, which also gave the vibrations, and relaxed with its cell in r²SCAN (our DFT code). The gap with vibrations is from one snapshot, so its difference from the gap at rest is noisy. A gap is at Γ. It passes over one filled level for every 20 anions, and up to as many empty ones that are spread over fewer than ten atoms. The optical permittivity is from r²SCAN in VASP.", "check_against_measurements": {"summary": "Barriers for holes were compared with 18 photoemission values from three groups, mostly of simple oxides on GaN. A change of insulator within one group's values was 0.63 eV off, against 1.03 eV for predicting no change, but among the metal oxides alone it was hardly better than predicting no change. Barriers for electrons failed the same check (1.6 eV off, no better than no change), and oxynitrides, the interface's own dipole and the other properties are unchecked.", "properties": {"barrier for holes": {"bar": "missed, with an error in a change of 0.63 eV, where 0.5 was allowed and predicting no change gives 1.03", "least_change_taken_as_resolved": "0.65 eV"}}, "failed": {"barrier for electrons": "an error in a change of 1.63 eV, against a bar of 0.50 and 1.60 for predicting no change"}}, "known_limit": "Against 12 measured cases on GaN and SiC, ten of this method's conduction edges were within about 0.8 eV, as often high as low. MgO's was about 3 eV too low, and that of an oxide of Al and Ti 1.5 eV too high. So a change in the barrier for electrons between insulators was no better than predicting none.", "caveats": ["By our own rule, a cell is partly crystallised if its cations' strongest Bragg peak is over half a perfect crystal's. Glassy ones have 0.15 to 0.4 of it, and some lie between.", "The hybrid's gaps of these glasses can miss those of real films by about 2 eV either way. Silica's is 9.9 eV against a measured 8.9 (Afanas'ev and Stesmans, 2000), and MgO's barriers on GaN are 2.3 eV for holes and 0.1 for electrons, against a measured 1.2 and 2.8 (Supardan and colleagues, 2019)."], "quench_ps": 13.8, "partly_crystallised": false, "density_g_cm3": 4.449, "optical_permittivity_zz": 2.843, "gap_ev": {"r2scan": 3.661, "hse06": 4.799, "dielectric_dependent_pbe0": 6.55, "dielectric_dependent_pbe0_with_vibrations": 6.2}, "cations": {"P": {"anions_around": 4.0, "median_bond_angstrom": 1.544}, "Ta": {"anions_around": 5.533, "median_bond_angstrom": 1.96}}, "largest_force_left_ev_angstrom": 0.037, "structure_from_learned_potential": {"lattice_angstrom": [[11.867, 0.0, 0.0], [0.0, 11.867, 0.0], [0.0, 0.0, 11.867]], "sites_fractional": [["O", 0.6978, 0.068, 0.8844], ["P", 0.303, 0.7449, 0.4444], ["Ta", 0.5501, 0.019, 0.8919], ["O", 0.3309, 0.3454, 0.4423], ["P", 0.542, 0.5513, 0.1065], ["O", 0.2083, 0.3641, 0.9293], ["O", 0.3606, 0.4225, 0.6825], ["P", 0.196, 0.0518, 0.018], ["O", 0.4315, 0.1005, 0.8096], ["O", 0.772, 0.7416, 0.9551], ["Ta", 0.2783, 0.329, 0.5757], ["O", 0.4287, 0.497, 0.0743], ["O", 0.1705, 0.8783, 0.2442], ["Ta", 0.8517, 0.0624, 0.9577], ["O", 0.0359, 0.3656, 0.053], ["O", 0.7584, 0.1443, 0.0819], ["O", 0.9062, 0.9972, 0.0841], ["O", 0.2437, 0.7736, 0.9085], ["O", 0.2334, 0.9752, 0.6738], ["Ta", 0.7486, 0.4052, 0.234], ["O", 0.8257, 0.5423, 0.1935], ["O", 0.9808, 0.1237, 0.8975], ["P", 0.8911, 0.7912, 0.9359], ["O", 0.7007, 0.3863, 0.8551], ["O", 0.6019, 0.7453, 0.6501], ["O", 0.9823, 0.1988, 0.6622], ["O", 0.1167, 0.958, 0.0493], ["O", 0.2448, 0.025, 0.9024], ["O", 0.4915, 0.0953, 0.0275], ["O", 0.6681, 0.0285, 0.2387], ["O", 0.911, 0.3569, 0.5346], ["Ta", 0.9361, 0.6147, 0.28], ["O", 0.5491, 0.4863, 0.7532], ["Ta", 0.0167, 0.9024, 0.1746], ["O", 0.2448, 0.6911, 0.1626], ["O", 0.4017, 0.7703, 0.7288], ["O", 0.0277, 0.397, 0.8067], ["O", 0.317, 0.1842, 0.6204], ["Ta", 0.2818, 0.1004, 0.7569], ["O", 0.8712, 0.9112, 0.8869], ["Ta", 0.7347, 0.8812, 0.2757], ["O", 0.9484, 0.7119, 0.8521], ["O", 0.7491, 0.6435, 0.517], ["O", 0.559, 0.8919, 0.9903], ["O", 0.1712, 0.2056, 0.7974], ["O", 0.6952, 0.8114, 0.1461], ["Ta", 0.985, 0.553, 0.7979], ["P", 0.2353, 0.7665, 0.2584], ["O", 0.1707, 0.7781, 0.6718], ["O", 0.0431, 0.0616, 0.2419], ["Ta", 0.2633, 0.6994, 0.7863], ["P", 0.0978, 0.4008, 0.1607], ["O", 0.0727, 0.9192, 0.5401], ["O", 0.4478, 0.1113, 0.2399], ["Ta", 0.9832, 0.1948, 0.2942], ["O", 0.1165, 0.336, 0.5623], ["O", 0.3536, 0.656, 0.5112], ["P", 0.8034, 0.3934, 0.9408], ["O", 0.6702, 0.2497, 0.238], ["O", 0.9431, 0.5647, 0.4281], ["Ta", 0.8271, 0.499, 0.5273], ["O", 0.7543, 0.3877, 0.0573], ["O", 0.8659, 0.5036, 0.9117], ["O", 0.3534, 0.793, 0.3274], ["O", 0.9245, 0.5551, 0.6575], ["Ta", 0.0613, 0.2742, 0.903], ["P", 0.6442, 0.3888, 0.7335], ["O", 0.1481, 0.1702, 0.0243], ["O", 0.4254, 0.3748, 0.8822], ["P", 0.6911, 0.6979, 0.4133], ["O", 0.5468, 0.9126, 0.7717], ["O", 0.0058, 0.7465, 0.2397], ["Ta", 0.3279, 0.3788, 0.0231], ["P", 0.73, 0.14, 0.2074], ["O", 0.0111, 0.1967, 0.4493], ["P", 0.0018, 0.2686, 0.5631], ["P", 0.4091, 0.1207, 0.1248], ["P", 0.1753, 0.8835, 0.5963], ["O", 0.8864, 0.3237, 0.2465], ["O", 0.877, 0.29, 0.919], ["O", 0.5197, 0.6782, 0.1312], ["O", 0.8845, 0.9115, 0.2775], ["P", 0.4241, 0.4629, 0.788], ["O", 0.5969, 0.4786, 0.1967], ["O", 0.5929, 0.2815, 0.7039], ["Ta", 0.6184, 0.7432, 0.0092], ["O", 0.7247, 0.4453, 0.6502], ["O", 0.1886, 0.7117, 0.3776], ["O", 0.2777, 0.8584, 0.5103], ["O", 0.9575, 0.7967, 0.0455], ["P", 0.531, 0.7829, 0.7425], ["O", 0.6731, 0.8319, 0.4193], ["O", 0.1363, 0.5908, 0.7906], ["O", 0.1007, 0.2988, 0.2428], ["O", 0.5582, 0.7238, 0.8592], ["O", 0.5935, 0.639, 0.3684], ["O", 0.6209, 0.5686, 0.0041], ["O", 0.2226, 0.4288, 0.1389], ["O", 0.8345, 0.1281, 0.2852], ["O", 0.0466, 0.5049, 0.2163], ["O", 0.2984, 0.0462, 0.1039], ["O", 0.7974, 0.7116, 0.3275], ["O", 0.3692, 0.2447, 0.0901], ["O", 0.7512, 0.442, 0.392], ["O", 0.3688, 0.5694, 0.83]]}, "structure_after_r2scan": {"lattice_angstrom": [[11.824, 0.147, -0.109], [0.147, 11.776, 0.124], [-0.109, 0.124, 11.742]], "sites_fractional": [["O", 0.7128, 0.0809, 0.8715], ["P", 0.2471, 0.742, 0.4908], ["Ta", 0.5651, 0.0313, 0.88], ["O", 0.3354, 0.358, 0.4349], ["P", 0.5419, 0.5606, 0.098], ["O", 0.2127, 0.3776, 0.9317], ["O", 0.3581, 0.4214, 0.6802], ["P", 0.2138, 0.0438, 0.0093], ["O", 0.4293, 0.1036, 0.8144], ["O", 0.7784, 0.7523, 0.9459], ["Ta", 0.284, 0.3295, 0.5675], ["O", 0.425, 0.5131, 0.0684], ["O", 0.1744, 0.8575, 0.2575], ["Ta", 0.8664, 0.0762, 0.9483], ["O", 0.0444, 0.3557, 0.0567], ["O", 0.7693, 0.1446, 0.0777], ["O", 0.9287, 0.005, 0.0738], ["O", 0.2401, 0.7319, 0.9351], ["O", 0.1881, 0.0119, 0.6571], ["Ta", 0.7501, 0.4026, 0.2274], ["O", 0.8279, 0.5398, 0.1846], ["O", 0.0025, 0.1253, 0.8896], ["P", 0.898, 0.7996, 0.9263], ["O", 0.7044, 0.3776, 0.8492], ["O", 0.546, 0.7543, 0.628], ["O", 0.9922, 0.2007, 0.6711], ["O", 0.1427, 0.9522, 0.0608], ["O", 0.236, 0.0131, 0.8859], ["O", 0.5244, 0.1068, 0.0253], ["O", 0.6718, 0.0277, 0.229], ["O", 0.9136, 0.3498, 0.5298], ["Ta", 0.9366, 0.607, 0.2768], ["O", 0.5522, 0.481, 0.7394], ["Ta", 0.0268, 0.8969, 0.1703], ["O", 0.268, 0.6641, 0.2055], ["O", 0.384, 0.8149, 0.758], ["O", 0.0308, 0.3976, 0.8076], ["O", 0.3283, 0.1819, 0.6099], ["Ta", 0.2816, 0.1041, 0.7487], ["O", 0.8799, 0.9213, 0.8767], ["Ta", 0.7398, 0.8783, 0.2693], ["O", 0.9513, 0.7149, 0.8448], ["O", 0.7436, 0.6397, 0.5168], ["O", 0.5668, 0.9007, 0.977], ["O", 0.1916, 0.2214, 0.7966], ["O", 0.702, 0.8119, 0.1375], ["Ta", 0.9871, 0.5556, 0.7931], ["P", 0.2339, 0.7441, 0.2908], ["O", 0.1457, 0.8207, 0.7272], ["O", 0.0494, 0.0509, 0.2483], ["Ta", 0.2568, 0.708, 0.7928], ["P", 0.1056, 0.3897, 0.1676], ["O", 0.0027, 0.9231, 0.5908], ["O", 0.4549, 0.1067, 0.2337], ["Ta", 0.9865, 0.1845, 0.2998], ["O", 0.1205, 0.3312, 0.5551], ["O", 0.2812, 0.6684, 0.5885], ["P", 0.8062, 0.3888, 0.9369], ["O", 0.6726, 0.2485, 0.2305], ["O", 0.9433, 0.5575, 0.4283], ["Ta", 0.8258, 0.4925, 0.5229], ["O", 0.7549, 0.3844, 0.0526], ["O", 0.8665, 0.4989, 0.9071], ["O", 0.3296, 0.7745, 0.3899], ["O", 0.9187, 0.5523, 0.6545], ["Ta", 0.0727, 0.2753, 0.905], ["P", 0.6442, 0.3782, 0.7272], ["O", 0.1689, 0.165, 0.0213], ["O", 0.4308, 0.3864, 0.8822], ["P", 0.6877, 0.6963, 0.4087], ["O", 0.5601, 0.926, 0.7566], ["O", 0.0079, 0.7357, 0.2303], ["Ta", 0.3344, 0.3856, 0.0248], ["P", 0.7356, 0.138, 0.2021], ["O", 0.0151, 0.1819, 0.4574], ["P", 0.0084, 0.2633, 0.5644], ["P", 0.4302, 0.1204, 0.113], ["P", 0.1194, 0.9046, 0.6284], ["O", 0.8889, 0.3175, 0.2464], ["O", 0.8829, 0.282, 0.9221], ["O", 0.5243, 0.6888, 0.1215], ["O", 0.8905, 0.905, 0.2663], ["P", 0.427, 0.4681, 0.7796], ["O", 0.5978, 0.4823, 0.1883], ["O", 0.5923, 0.27, 0.7046], ["Ta", 0.6247, 0.7491, 0.9966], ["O", 0.7249, 0.4286, 0.6411], ["O", 0.1614, 0.6896, 0.4], ["O", 0.1971, 0.8599, 0.5241], ["O", 0.9681, 0.801, 0.0363], ["P", 0.5137, 0.8025, 0.7363], ["O", 0.6724, 0.8307, 0.4128], ["O", 0.136, 0.5933, 0.7729], ["O", 0.1057, 0.2866, 0.2512], ["O", 0.5627, 0.7335, 0.8445], ["O", 0.59, 0.6396, 0.362], ["O", 0.6189, 0.5731, 0.9932], ["O", 0.2306, 0.4152, 0.1491], ["O", 0.8375, 0.1209, 0.287], ["O", 0.0504, 0.4945, 0.2192], ["O", 0.3327, 0.0361, 0.0737], ["O", 0.7969, 0.7062, 0.3243], ["O", 0.3821, 0.2434, 0.0774], ["O", 0.7503, 0.4408, 0.3857], ["O", 0.3793, 0.5828, 0.8088]]}, "run_times": ["r²SCAN and HSE06 on the channel's crystal in our DFT code (8 atoms): 8 s on 16 vCPUs (Intel Xeon).", "melt, quench and vibrations of the glass with PET-MAD, 6 runs (105 atoms): 805 to 1,474 s each on 4 vCPUs (AMD EPYC, Intel Xeon).", "r²SCAN relaxation of the glass in our DFT code, 6 runs (105 atoms): 225 to 546 s each on 16 vCPUs (AMD EPYC, Intel Xeon).", "levels of the glass in our DFT code, once with HSE06 and twice with dielectric-dependent PBE0, 6 runs (105 atoms): 241 to 330 s each on 16 vCPUs (AMD EPYC).", "melt and quench of the insulator on the channel with PET-MAD, 10 runs (278 atoms): 673 to 1,725 s each on 16 vCPUs (AMD EPYC, Intel Xeon).", "r²SCAN relaxation of the stack in our DFT code, 10 runs (374 atoms): 181 to 528 s each on 16 vCPUs (AMD EPYC, Intel Xeon)."]}